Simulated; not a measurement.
{"formula": "Hf3RhCu2", "space_group": "Cmmm", "property": "electric field gradients and quadrupole couplings", "method": {"name": "r²SCAN", "program": "dft", "known_error": "In our tests on 74 crystals, 83 quadrupole couplings of various elements lay typically 10% from the measured ones, and within 25% four times in five, though small ones can be far off."}, "notes": ["The gradients are for atoms at rest. Vzz is the tensor's principal value of largest size. A coupling is the size of eQVzz/h, for the isotope's tabulated quadrupole moment Q (Stone, IAEA, INDC(NDS)-0833, 2021). A site's number counts its element's sites in the structure's order.", "Spin–orbit coupling is left out, which can move the gradients at and beside Hf. In our tests it moved some heavy elements' by next to nothing, and Bi's in Bi₂Se₃ by over half."], "caution": "Some of these results are doubtful; see the notes after them.", "structure": {"cell": {"a": 4.537, "b": 13.584, "c": 3.283}, "sites": [["Hf", "2a", 0, 0, 0], ["Hf", "4i", 0, 0.3331, 0], ["Rh", "2c", 0.5, 0, 0.5], ["Cu", "4j", 0, 0.1683, 0.5]], "relaxed_in": "r²SCAN", "starting_structure": "a calculated one from the Alexandria database"}, "values": {"sites": {"Hf1": {"Vzz_1e21_V_per_m2": 10.4, "asymmetry": 0.41, "isotope": "177Hf", "quadrupole_coupling_size_MHz": 845, "highest_NQR_line_MHz": 178}, "Hf2": {"Vzz_1e21_V_per_m2": 4.26, "asymmetry": 0.77, "isotope": "177Hf", "quadrupole_coupling_size_MHz": 348, "highest_NQR_line_MHz": 69.8}, "Rh": {"Vzz_1e21_V_per_m2": 2.88, "asymmetry": 0.3}, "Cu": {"Vzz_1e21_V_per_m2": -0.99, "asymmetry": 0.0, "Vzz_axis": "along c", "isotope": "63Cu", "quadrupole_coupling_size_MHz": 5.27, "highest_NQR_line_MHz": 2.63}}}, "ground_state": {"method": "r²SCAN", "program": "dft", "energy_above_hull_meV_per_atom": 56, "magnetic_order": "none"}, "notes_on_the_results": {"notes": ["By Löwdin's projections, Cu's d orbitals hold 9.64 electrons, and dxy + dx²−y² − (dxz + dyz)/2 − dz² is 0.00, with z along the axis of Vzz. These counts move charge from anions to cations, so they compare only between sites with like neighbours, and to about 0.03 electron. A positive imbalance makes Vzz more positive, but uneven p orbitals, which aren't counted, often outweigh it.", "At Hf1, Hf2 and Rh, a coarser mesh of k-points may change the gradient by up to a quarter, or by 0.04 × 10²¹ V/m² where it is small."]}, "run_times": {"this_property": ["r²SCAN single point with electric field gradients (6 atoms, 3,900 k-points): 46 s on 16 vCPUs (Intel Xeon).", "r²SCAN single point with electric field gradients (6 atoms, 1,800 k-points): 63 s on 4 vCPUs (Intel Xeon).", "r²SCAN single point (6 atoms, 864 k-points): 38 s on 4 vCPUs (Intel Xeon).", "Together these used 19 vCPU-minutes."]}}